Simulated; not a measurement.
{"formula": "H2SeBr6", "space_group": "C2/c", "property": "spin–orbit splittings at the band edges", "method": {"name": "r²SCAN with spin–orbit coupling", "program": "dft", "known_error": "In our tests on 11 semiconductors with no atom heavier than tellurium, r²SCAN's split-off energies were typically 5% under the measured ones (in Carrier and Wei, arXiv:cond-mat/0403409), while its gaps are usually too narrow, and its spin splittings have had only one test against measurement (Sakano et al., arXiv:1205.3005)."}, "notes": ["The bands, and so the gap, were made self-consistent with spin–orbit coupling, with no atom moved.", "The crystal has an inversion, which with time reversal keeps every level twofold, so no band's spins are split.", "Coordinates of k are in the reciprocal axes of the conventional cell.", "The remaining notes are on the crystal's structure and ground state.", "The gap of a halide in r²SCAN+rVV10 is typically 25 to 35% too narrow, by our tests."], "values": {"r²SCAN_gap_without_the_coupling_eV": 2.38, "r²SCAN_gap_with_the_coupling_eV": 2.29, "valence_top_at": "near k = (0, 0.67, 0.08)", "conduction_bottom_at": "Γ", "valence_spin_splitting_meV": 0, "valence_spin_splitting_coefficient_α_eV_Å": 0, "conduction_spin_splitting_meV": 0, "conduction_spin_splitting_coefficient_α_eV_Å": 0}, "structure": {"cell": {"a": 13.224, "b": 11.719, "c": 6.407, "beta": 101}, "sites": [["H", "8f", 0.1257, 0.0179, 0.3184], ["Se", "4e", 0, 0.6048, 0.25], ["Br", "8f", 0.1121, 0.2589, 0.637], ["Br", "8f", 0.1192, 0.4204, 0.1197], ["Br", "8f", 0.1298, 0.0914, 0.1394]], "relaxed_in": "r²SCAN+rVV10", "starting_structure": "a calculated one from the Alexandria database"}, "ground_state": {"method": "r²SCAN+rVV10", "program": "dft", "energy_above_hull_meV_per_atom": 21, "magnetic_order": "none"}, "notes_on_the_results": {"notes": ["Without the coupling, neither edge is a threefold level that lies clear of the other bands, so no split-off energy is given."]}, "run_times": {"this_property": ["r²SCAN single point (18 atoms, 24 k-points): 5 s on 4 vCPUs (AMD EPYC).", "r²SCAN single point (18 atoms, 90 k-points): 13 s on 16 vCPUs (Intel Xeon).", "r²SCAN single point with band energies (18 atoms, 24 k-points, bands at 76 k-points): 7 s on 16 vCPUs (AMD EPYC).", "r²SCAN single point with band energies, 2 runs (18 atoms, 24 k-points): 8 s (bands at 14 k-points) and 10 s (bands at 15 k-points) on 4 vCPUs (AMD EPYC).", "r²SCAN+SOC single point with band energies (18 atoms, 24 k-points, with a search for the band edges over many further k-points): 21 s on 16 vCPUs (AMD EPYC).", "Together these used 12 vCPU-minutes."]}}